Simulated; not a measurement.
{"formula": "UO2(O2)·4H2O", "space_group": "C2/c", "property": "Bader charges", "method": {"name": "r²SCAN+rVV10, with Bader's analysis of the density", "program": "our DFT code", "known_error": "In our tests on over 100 crystals, our DFT code's and VASP's mean charges of an element differed by 0.01 e in the median, and by about 0.3 e at most, in perchlorates, where our DFT code's match a calculation with all the electrons."}, "notes": ["Sites are numbered by element in the order of the structure's list, and are given only where an element's atoms differ by 0.05 e or more.", "A Bader charge is not an oxidation state: in a salt it's usually smaller, and in an alloy it also counts how the atoms share the space.", "Our own script averages the atoms' charges, and gives any maximum of the density on a bond between two like atoms of a non-metal or metalloid to those atoms.", "The values leave out spin–orbit coupling.", "The remaining notes are on the crystal's structure and ground state.", "Where empty 5f levels set the gap, that in r²SCAN+rVV10 can be far narrower than a hybrid functional's, and we haven't tested it against measurement.", "With spin–orbit coupling a gap in r²SCAN+rVV10 is usually too narrow, so it needn't be nearer the real one than the gap without."], "values": {"mean_charges_e": {"U": 3.05, "O": -1.03, "H": 0.64}, "charges_of_unlike_sites_e": {"O1": -0.96, "O2": -0.62, "O3": -1.24, "O4": -1.28}, "mean_basin_volumes_Å3": {"U": 14.3, "O": 16.4, "H": 1.6}}, "structure": {"cell": {"a": 13.683, "b": 6.575, "c": 8.521, "beta": 123.86}, "sites": [["U", "4a", 0, 0, 0], ["O", "8f", 0.0167, 0.2564, 0.086], ["O", "8f", 0.0634, 0.1187, 0.8063], ["O", "8f", 0.1589, 0.4884, 0.955], ["O", "8f", 0.2084, 0.0621, 0.674], ["H", "8f", 0.0971, 0.4161, 0.4305], ["H", "8f", 0.1187, 0.3597, 0.8945], ["H", "8f", 0.2594, -0.0452, 0.1261], ["H", "8f", 0.2408, 0.4566, 0.1871]], "relaxed_in": "r²SCAN+rVV10", "starting_structure": "a measured one from the Crystallography Open Database"}, "ground_state": {"method": "r²SCAN+rVV10", "program": "our DFT code", "energy_above_hull_meV_per_atom": 18, "magnetic_order": "none"}, "run_times": {"this_property": ["Our DFT code, r²SCAN+rVV10 single point with Bader charges (34 atoms, 135 k-points): 25 s on 16 vCPUs (AMD EPYC)."]}}